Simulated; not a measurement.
{"material": "amorphous SiO₂/largely crystalline HfO₂ with an oxide layer of Ho", "family": "dipole layers between amorphous silica and largely crystalline hafnia", "design": {"dopant": "Ho", "codopant": null, "share": 50}, "added_cations_1e14_per_cm2": {"Ho": 7.26}, "method": "Learned potentials made this structure. NEP89 quenched the two films, and PET-MAD relaxed them, and then, with every mass set to 25 u, melted the middle of the stack at 5000 K, held it at 3200 K for 4.5 ps, cooled it to 1400 K in 9 ps and then to 100 K, and relaxed it. r²SCAN in our DFT code at 500 eV (PAW, Γ point, dipole correction) then relaxed it for up to 12 steps, towards 0.12 eV/Å. Atoms tagged 0 stayed where the potentials put them, and those tagged 2 moved as one body. The undoped stacks' and crystalline oxides' values were calculated beforehand in our DFT code, with the same PAW files. A threshold shift is the vacuum step of a blank, which is the same stack with a layer of HfO₂, less this stack's. The learned potential is poor for open 4f shells, so it melted Y in place of Ho, and only the DFT relaxation tells the two apart. There Ho is trivalent, with its 4f electrons held in the core, so their levels are left out of the gap.", "check_against_measurements": "This method missed its check: for six elements, differences between mean shifts were 0.32 V off, where 0.25 was allowed and predicting no change gives 0.44. That supports a large change's direction, and not its size. The other quantities are unchecked. No measured shift was compared for Ho.", "limits": "There is no silicon channel, gate metal or fixed charge, and the layer was put at the interface by hand. The potentials have no explicit long-range electrostatics. PET-MAD's energies favour large dipoles more than r²SCAN's do, so it probably exaggerates differences between layers. The slab's free faces can set its gap. The melt's height is fixed by an assumed volume for each oxide, which the added thickness mostly repeats.", "note": "This is one small glass. Its step scatters from glass to glass by 0.6 to 1.2 V, depending on the layer, so only the mean of many is a prediction. A state's shares are as our DFT code divides it among the atoms, and another division would give other shares.", "caution": "Some of these results are doubtful; see the notes after them.", "zero_of_the_shifts": "The blank only adds HfO₂ to HfO₂, which should shift nothing, yet its vacuum step lies 0.26 ± 0.05 V from that of the stack with no layer, for an unknown cause. So the zero of these shifts is unsure by about that much, and those from the blank were mostly more negative than the measured ones.", "threshold_shift_of_all_cells_V": {"mean": -0.288, "standard_error": 0.065, "cells": 128, "mean_from_the_stack_with_no_layer": -0.023}, "r2SCAN": {"vacuum_step_hafnia_less_silica_eV": -0.285, "slab_gap_eV": 4.095, "highest_filled_state_shares": {"O": 0.95, "Si": 0.0, "Hf": 0.03, "Ho": 0.02}, "lowest_empty_state_shares": {"O": 0.61, "Si": 0.1, "Hf": 0.17, "Ho": 0.12}, "threshold_shift_V": -0.683, "largest_force_left_eV_per_angstrom": 0.425, "dopants": {"Ho": {"effective_coordination_number": 4.95, "oxygen_bond_angstrom": 2.218, "share_of_its_oxygens_on_Si": 0.23, "share_of_its_oxygens_on_Hf": 0.73}}, "Si_O_Si_bridges": 45, "oxygens_on_one_Si": 6, "O_O_bonds": 0}, "structure_from_the_learned_potentials": {"cell_angstrom": [10.5, 10.5, 29.0], "elements": "O O O Si O O Si O O Si Si Si O O Si Si O Si O Si O Si Si Si O O Si O Si O O O Si Si O O Si O O Si O O Si O O O O O O O O O O Si O Si Si O O Si O O O O O O O O Si O O O O Hf Hf O O O O O O O O Hf Hf O O Hf O O O Hf O O O O Hf Hf O O O O Hf O Hf O O O Hf O Hf Hf O O O O O Hf Hf Hf O O O Hf Hf O O Hf O Hf O O O Hf O Hf O O O O Hf O Hf O O Ho Ho O O O O O Ho Ho Ho O O O Ho Ho O O O Ho", "tags": "01101111001111000100001000001101110101111011110100001100111001111000101021211221222121121211111111222211122221221211122112212211122222112112221111111111111111111111", "positions_angstrom": [[9.99, 1.163, 5.281], [7.035, 1.071, 10.83], [4.585, 9.363, 13.037], [6.334, 0.602, 7.071], [10.398, 8.51, 9.258], [7.196, 5.091, 12.314], [8.136, 3.884, 11.743], [1.617, 1.142, 9.55], [8.33, 4.993, 7.773], [7.31, 4.896, 9.037], [0.157, 1.684, 9.14], [4.494, 8.822, 9.754], [8.252, 9.219, 10.451], [10.295, 2.918, 10.078], [10.016, 8.405, 7.661], [2.273, 7.023, 6.891], [2.165, 5.665, 5.993], [7.315, 6.613, 11.596], [5.89, 4.426, 8.357], [10.462, 2.546, 6.07], [2.137, 4.033, 8.062], [7.879, 7.685, 5.847], [3.352, 3.567, 11.266], [8.198, 4.75, 6.156], [9.816, 9.944, 7.16], [5.176, 10.099, 6.519], [4.969, 8.501, 6.741], [7.59, 0.715, 6.052], [6.944, 1.228, 12.443], [7.22, 6.268, 9.974], [8.616, 7.689, 7.285], [4.193, 3.754, 12.567], [0.417, 4.043, 11.012], [9.83, 9.595, 10.361], [2.608, 6.528, 8.416], [7.779, 3.788, 10.152], [9.007, 10.452, 5.835], [1.742, 3.392, 11.733], [3.431, 4.847, 10.27], [7.064, 10.198, 10.006], [2.912, 0.524, 11.916], [3.49, 7.952, 6.296], [4.437, 7.875, 12.444], [8.52, 7.357, 12.268], [9.671, 0.517, 9.576], [5.371, 1.362, 12.837], [8.546, 9.016, 5.084], [9.684, 4.353, 12.008], [6.987, 0.029, 8.436], [0.841, 7.789, 6.94], [8.214, 6.169, 5.314], [1.482, 3.083, 5.709], [3.778, 7.921, 10.925], [4.123, 0.399, 13.093], [6.249, 7.796, 6.003], [5.566, 3.624, 6.958], [2.268, 5.191, 9.208], [5.873, 7.105, 12.241], [3.804, 2.291, 10.338], [2.477, 4.132, 6.477], [10.492, 2.224, 7.653], [7.757, 2.629, 12.671], [5.811, 9.323, 10.514], [3.627, 10.161, 9.464], [3.803, 6.979, 13.63], [5.664, 2.043, 7.271], [4.088, 3.887, 6.33], [4.992, 8.235, 8.329], [3.007, 0.892, 10.284], [6.736, 4.058, 5.91], [0.899, 5.288, 10.092], [9.41, 3.754, 5.726], [3.567, 0.35, 21.902], [9.328, 0.309, 19.871], [2.154, 5.607, 22.387], [5.0, 8.143, 19.497], [4.996, 1.689, 19.794], [8.775, 2.108, 23.867], [8.777, 9.104, 23.868], [1.948, 5.504, 20.273], [1.039, 0.358, 22.102], [6.29, 3.859, 22.102], [0.717, 9.108, 23.914], [7.019, 9.093, 16.919], [10.071, 0.357, 23.494], [5.887, 3.86, 18.602], [3.356, 4.845, 15.483], [2.155, 9.107, 22.388], [7.727, 0.465, 16.98], [8.776, 5.609, 23.869], [2.617, 9.036, 20.221], [8.556, 3.758, 19.587], [8.162, 8.205, 15.503], [7.891, 9.346, 20.09], [7.549, 5.61, 20.201], [5.62, 10.322, 18.14], [3.172, 7.078, 19.775], [4.84, 4.162, 16.788], [8.818, 7.352, 21.91], [3.525, 9.105, 23.86], [8.819, 0.353, 21.911], [0.716, 2.108, 23.915], [1.432, 4.152, 15.666], [2.508, 7.308, 17.959], [1.132, 3.802, 19.209], [6.291, 0.36, 22.102], [3.566, 3.854, 21.904], [1.038, 3.857, 22.099], [4.818, 7.357, 23.489], [10.213, 7.817, 17.736], [7.407, 9.108, 22.395], [2.153, 2.108, 22.387], [0.018, 9.264, 20.069], [5.964, 2.108, 23.916], [4.584, 5.578, 20.121], [10.269, 0.443, 18.053], [7.614, 1.907, 20.111], [4.818, 0.356, 23.488], [10.071, 3.857, 23.493], [4.05, 0.118, 16.47], [8.21, 2.962, 17.734], [1.04, 7.356, 22.101], [6.292, 7.359, 22.104], [4.134, 3.531, 19.894], [4.818, 3.857, 23.488], [5.965, 5.607, 23.916], [10.153, 2.544, 19.863], [6.503, 1.775, 18.225], [5.073, 6.191, 17.305], [7.405, 2.108, 22.394], [3.524, 2.105, 23.858], [3.525, 5.608, 23.859], [0.718, 5.606, 23.914], [10.071, 7.356, 23.493], [7.548, 7.432, 18.034], [6.031, 6.444, 19.048], [3.568, 7.353, 21.903], [2.345, 2.491, 20.262], [3.098, 0.242, 18.253], [8.816, 3.856, 21.911], [7.406, 5.608, 22.396], [5.965, 9.11, 23.915], [4.286, 10.252, 19.746], [5.004, 2.049, 16.751], [3.316, 0.768, 14.444], [1.279, 9.298, 18.118], [5.226, 5.167, 13.657], [0.693, 3.286, 17.272], [7.566, 0.051, 13.281], [0.666, 2.677, 14.626], [9.939, 5.128, 19.005], [10.474, 9.806, 11.834], [8.975, 9.07, 13.588], [1.09, 0.916, 13.509], [3.526, 7.359, 16.035], [5.224, 8.994, 15.998], [3.124, 3.965, 18.222], [2.559, 9.318, 16.152], [9.257, 7.505, 19.706], [9.654, 1.623, 16.438], [6.154, 4.466, 15.382], [0.353, 5.705, 15.445], [10.22, 0.046, 14.771], [9.209, 6.524, 16.55]]}, "structure_after_r2SCAN": {"cell_angstrom": [10.5, 10.5, 29.0], "elements": "O O O Si O O Si O O Si Si Si O O Si Si O Si O Si O Si Si Si O O Si O Si O O O Si Si O O Si O O Si O O Si O O O O O O O O O O Si O Si Si O O Si O O O O O O O O Si O O O O Hf Hf O O O O O O O O Hf Hf O O Hf O O O Hf O O O O Hf Hf O O O O Hf O Hf O O O Hf O Hf Hf O O O O O Hf Hf Hf O O O Hf Hf O O Hf O Hf O O O Hf O Hf O O O O Hf O Hf O O Ho Ho O O O O O Ho Ho Ho O O O Ho Ho O O O Ho", "tags": "01101111001111000100001000001101110101111011110100001100111001111000101021211221222121121211111111222211122221221211122112212211122222112112221111111111111111111111", "positions_angstrom": [[9.99, 1.163, 5.281], [7.191, 1.051, 10.936], [4.49, 9.201, 13.02], [6.334, 0.602, 7.071], [10.318, 8.452, 9.258], [7.252, 5.143, 12.24], [8.164, 3.883, 11.72], [1.508, 0.957, 9.413], [8.33, 4.993, 7.773], [7.31, 4.896, 9.037], [0.078, 1.599, 9.128], [4.454, 8.864, 9.694], [8.127, 9.158, 10.482], [10.353, 2.83, 10.1], [10.016, 8.405, 7.661], [2.273, 7.023, 6.891], [2.165, 5.665, 5.993], [7.401, 6.633, 11.486], [5.89, 4.426, 8.357], [10.462, 2.546, 6.07], [2.137, 4.033, 8.062], [7.879, 7.685, 5.847], [3.388, 3.488, 11.107], [8.198, 4.75, 6.156], [9.816, 9.944, 7.16], [5.176, 10.099, 6.519], [4.969, 8.501, 6.741], [7.59, 0.715, 6.052], [6.936, 1.273, 12.532], [7.206, 6.287, 9.892], [8.616, 7.689, 7.285], [4.482, 3.547, 12.217], [0.47, 3.979, 11.012], [9.736, 9.493, 10.387], [2.608, 6.528, 8.416], [7.803, 3.788, 10.132], [9.007, 10.452, 5.835], [1.839, 3.441, 11.719], [3.464, 4.827, 10.19], [7.036, 10.249, 10.02], [2.887, 0.334, 11.714], [3.49, 7.952, 6.296], [4.476, 7.755, 12.306], [8.727, 7.216, 12.083], [9.58, 0.447, 9.621], [5.321, 1.182, 12.72], [8.546, 9.016, 5.084], [9.715, 4.28, 11.986], [6.987, 0.029, 8.436], [0.841, 7.789, 6.94], [8.214, 6.169, 5.314], [1.482, 3.083, 5.709], [3.82, 7.867, 10.809], [4.046, 0.259, 12.899], [6.249, 7.796, 6.003], [5.566, 3.624, 6.958], [2.256, 5.189, 9.199], [6.034, 7.258, 12.15], [3.669, 2.208, 10.127], [2.477, 4.132, 6.477], [10.492, 2.224, 7.653], [7.601, 2.751, 12.699], [5.658, 9.56, 10.495], [3.511, 10.086, 9.254], [3.799, 6.647, 13.255], [5.664, 2.043, 7.271], [4.088, 3.887, 6.33], [4.992, 8.235, 8.329], [2.905, 0.793, 10.127], [6.736, 4.058, 5.91], [0.885, 5.245, 10.073], [9.41, 3.754, 5.726], [3.037, -0.45, 21.217], [8.793, -0.437, 19.042], [1.624, 4.807, 21.702], [4.602, 7.355, 18.766], [4.481, 1.018, 19.226], [8.245, 1.308, 23.182], [8.247, 8.304, 23.183], [1.555, 4.716, 19.565], [0.509, -0.443, 21.417], [5.76, 3.058, 21.417], [0.187, 8.308, 23.229], [6.583, 8.332, 16.955], [9.541, -0.444, 22.809], [5.375, 3.243, 17.997], [2.888, 4.218, 14.874], [1.625, 8.306, 21.702], [7.505, -0.308, 16.975], [8.246, 4.808, 23.184], [2.131, 8.267, 19.558], [8.135, 3.037, 19.01], [7.541, 7.719, 15.164], [7.369, 8.474, 18.981], [7.092, 4.802, 19.599], [5.156, 9.72, 17.669], [2.756, 6.351, 19.078], [4.337, 3.442, 16.121], [8.288, 6.551, 21.224], [2.995, 8.304, 23.175], [8.289, -0.448, 21.226], [0.186, 1.308, 23.23], [0.989, 3.353, 15.026], [2.004, 6.729, 17.292], [0.651, 3.018, 18.56], [5.761, -0.441, 21.416], [3.035, 3.054, 21.219], [0.507, 3.057, 21.414], [4.288, 6.557, 22.804], [9.729, 7.055, 17.031], [6.877, 8.308, 21.71], [1.623, 1.308, 21.701], [-0.544, 8.504, 19.324], [5.434, 1.307, 23.23], [4.119, 4.833, 19.591], [10.043, -0.105, 17.51], [7.118, 1.19, 19.539], [4.288, -0.444, 22.802], [9.541, 3.056, 22.808], [3.741, -0.578, 15.954], [7.717, 2.295, 17.157], [0.51, 6.556, 21.416], [5.762, 6.558, 21.418], [3.606, 2.829, 19.249], [4.288, 3.056, 22.803], [5.435, 4.806, 23.231], [9.668, 1.778, 19.239], [6.057, 1.131, 17.725], [4.416, 5.436, 16.755], [6.875, 1.308, 21.708], [2.993, 1.305, 23.172], [2.995, 4.808, 23.174], [0.188, 4.806, 23.228], [9.54, 6.556, 22.808], [7.146, 6.366, 17.425], [5.562, 5.478, 18.399], [3.037, 6.552, 21.217], [1.855, 1.699, 19.581], [2.621, -0.534, 17.602], [8.286, 3.055, 21.226], [6.876, 4.808, 21.71], [5.435, 8.309, 23.23], [3.743, 9.565, 19.165], [4.706, 1.352, 16.175], [3.186, 0.553, 14.214], [0.74, 8.602, 17.386], [5.303, 4.993, 13.375], [0.165, 2.571, 16.64], [7.626, 0.298, 13.583], [0.388, 1.708, 14.099], [9.533, 4.389, 18.515], [10.388, 9.572, 11.847], [8.468, 8.816, 13.555], [1.062, -0.274, 13.635], [3.111, 6.706, 15.478], [4.791, 8.2, 15.776], [2.636, 3.182, 17.514], [2.141, 8.805, 15.232], [8.861, 6.616, 19.011], [9.182, 0.967, 15.924], [5.893, 4.024, 15.046], [-0.26, 4.773, 14.833], [9.965, -0.895, 14.817], [8.621, 5.903, 15.774]]}, "notes_on_the_results": {"known_limit": "Where our DFT code holds a lanthanide's 4f shell in the core, it uses pslibrary's PAW files with an added f projector. That projector was set by agreement with VASP, so a repeat in VASP isn't wholly independent. "}, "run_times": ["melt and quench of 2 cells with the learned potential PET-MAD, 64 runs (164 atoms): 2,412 to 5,199 s each on 4 vCPUs (AMD EPYC, Intel Xeon).", "r²SCAN relaxation in our DFT code, 128 runs (164 atoms): 117 to 1,041 s each on 16 vCPUs (AMD EPYC, Intel Xeon).", "HSE06 single point in our DFT code, 4 runs (164 atoms): 493 to 879 s each on 16 vCPUs (AMD EPYC, Intel Xeon)."]}